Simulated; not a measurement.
{"formula": "BaTe2", "space_group": "I4/mcm", "property": "electric field gradients and quadrupole couplings", "method": {"name": "r²SCAN+rVV10", "program": "dft", "known_error": "In our tests on 74 crystals, 83 quadrupole couplings of various elements lay typically 10% from the measured ones, and within 25% four times in five, though small ones can be far off."}, "notes": ["The gradients are for atoms at rest. Vzz is the tensor's principal value of largest size. A coupling is the size of eQVzz/h, for the isotope's tabulated quadrupole moment Q (Stone, IAEA, INDC(NDS)-0833, 2021).", "Spin–orbit coupling is left out, which can move the gradients at and beside Te. In our tests it moved some heavy elements' by next to nothing, and Bi's in Bi₂Se₃ by over half.", "The remaining notes are on the crystal's structure and ground state.", "Without spin–orbit coupling, a narrow gap in r²SCAN+rVV10 of a compound of Sb, Te, Hg or Tl can be too wide as well as too narrow."], "caution": "The crystal's structure or ground state is in some doubt; see the notes after the results.", "structure": {"cell": {"a": 7.204, "c": 8.925}, "sites": [["Ba", "4a", 0, 0, 0.25], ["Te", "8h", 0.1368, 0.6368, 0]], "relaxed_in": "r²SCAN+rVV10", "starting_structure": "a calculated one from the Materials Project"}, "values": {"sites": {"Ba": {"Vzz_1e21_V_per_m2": -0.45, "asymmetry": 0.0, "Vzz_axis": "along c", "isotope": "137Ba", "quadrupole_coupling_size_MHz": 2.58, "highest_NQR_line_MHz": 1.29}, "Te": {"Vzz_1e21_V_per_m2": 77.1, "asymmetry": 0.06}}}, "ground_state": {"method": "r²SCAN+rVV10", "program": "dft", "energy_above_hull_meV_per_atom": 0, "magnetic_order": "none"}, "notes_on_the_results": {"notes": ["The remaining notes are on the crystal's structure and ground state.", "Learned potentials relaxed some other structures of this formula and put them higher, and DFT didn't calculate them, so one may still be lower."]}, "run_times": {"this_property": ["r²SCAN+rVV10 single point with electric field gradients (6 atoms, 192 k-points): 8 s on 4 vCPUs (AMD EPYC)."]}}